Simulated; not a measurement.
{"formula": "GdRu2Ge2", "space_group": "I4/mmm", "property": "orbital make-up of the electronic states", "method": {"name": "r²SCAN, with Löwdin's projections of the states", "program": "our DFT code", "known_error": "In our tests on 61 crystals, our DFT code and VASP agreed within 0.05 eV on a centre and 1 point on a share nine times in ten, but another choice of orbitals often changes a share by 10 to 60% of itself, and typically moves a centre by 0.1 eV, or by 0.3 for an early metal's d and 0.7 for a metal's p."}, "notes": ["Our DFT code projects the states on free atoms' orbitals, made orthogonal by Löwdin's method, and our own script averages over energy, so counts and shares are approximate.", "A shell's centre is the mean energy of the middle 80% of its filled states, over all its element's atoms, and its marks are the means around their 10% and 90% points. Its count includes its share of the bonds, so a formally empty shell has one too.", "r²SCAN puts Gd's filled 4f states about 3 eV too high, and its empty ones too low.", "Energies are from the Fermi level, and states are counted down to −12 eV, or −17 for Gd 5d, Ge 4s and Ge 4p. A shell may have gaps between its marks, so its centre is a mean and needn't be a level. Weight in a distant band can pull a mark far out, and the centre too.", "Densities of states are of both spins, and are converged to about 5%, except beside narrow peaks and in dips. Those at the Fermi level are averaged over about 0.1 eV, so beside a steep edge they take in its tail.", "The rest of the states lies in shells that aren't named, such as most elements' outer s, or in no orbital, as between the atoms. Most metals' empty p shells aren't projected on, so their neighbours' counts and shares take in part of that weight.", "The d shell of Gd is wide enough to take in part of the neighbours' states, so its weight in the filled states and at the Fermi level can be too high.", "These states are calculated without spin–orbit coupling, which would split Gd 4f.", "The remaining notes are on the crystal's structure and ground state.", "r²SCAN can choose the wrong magnetic order in a metal."], "caution": "The crystal's structure or ground state is in some doubt; see the notes after the results.", "structure": {"cell": {"a": 4.251, "c": 9.854}, "sites": [["Gd", "2a", 0, 0, 0], ["Ru", "4d", 0, 0.5, 0.25], ["Ge", "4e", 0, 0, 0.3682]], "relaxed_in": "r²SCAN", "starting_structure": "a calculated one from the Open Quantum Materials Database"}, "values": {"filled_shells": {"Gd 5d": {"electrons_per_atom": 1.9, "centre_eV": -2.67, "lower_mark_eV": -7.8, "upper_mark_eV": -0.4}, "Gd 4f": {"electrons_per_atom": 7.1, "centre_eV": -5.43, "lower_mark_eV": -5.5, "upper_mark_eV": -5.4}, "Ru 4d": {"electrons_per_atom": 7.5, "centre_eV": -2.22, "lower_mark_eV": -4.7, "upper_mark_eV": -0.7}, "Ge 4s": {"electrons_per_atom": 1.3, "centre_eV": -9.3, "lower_mark_eV": -10.6, "upper_mark_eV": -5.4}, "Ge 4p": {"electrons_per_atom": 2.8, "centre_eV": -3.5, "lower_mark_eV": -5.8, "upper_mark_eV": -1.3}}, "states_at_the_fermi_level_per_eV_per_atom": 0.48, "mean_states_per_eV_per_atom_in_ranges_from_the_fermi_level": {"−1.5 to 0 eV": 0.93, "−0.3 to 0 eV": 0.57, "0 to 0.3 eV": 0.38, "0 to 1.5 eV": 0.45}, "shares_at_the_fermi_level_percent": {"Ru 4d": 51, "Gd 5d": 23, "Ge 4p": 15, "Ge 4s": 3, "Gd 4f": 1, "the rest": 7}, "states_at_the_fermi_level_per_eV_per_atom_of_its_element": {"Gd 5d": 0.55, "Gd 4f": 0.033, "Ru 4d": 0.61, "Ge 4s": 0.034, "Ge 4p": 0.18}}, "ground_state": {"method": "r²SCAN", "program": "our DFT code", "energy_above_hull_meV_per_atom": 0, "magnetic_order": "ferromagnetic", "kind_of_order_is_decided_in_this_method": false}, "notes_on_the_results": {"notes": ["Within 1.5 eV of the Fermi level the density of states, per eV and atom and averaged over about 0.1 eV, is highest (1.41) at the upper end of that range. Within 1.5 eV of the Fermi level it is lowest (0.34) at +0.75 eV.", "The remaining notes are on the crystal's structure and ground state.", "The magnetic order is undecided, since the lowest states are too close to rank with confidence."]}, "run_times": {"this_property": ["Our DFT code, r²SCAN single point with density of states (5 atoms, 9×9×9 k-mesh, 17×17×17 k-mesh for the density of states, spin-polarised): 26 s on 16 vCPUs (AMD EPYC)."]}}